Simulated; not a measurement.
{"fragment": "AlH(CH3)2Br", "formula": "AlC2H7Br", "face": "Al₃Ta(110)", "about": "Part of a network of reactions for the thermal atomic layer deposition of Al3Ta on itself. The slab was cut from the crystal at rev-vdW-DF2's lattice (a = 3.846, c = 8.550 Å), and is 8.1 Å thick, with its lowest 57% of atoms held and Al outermost. In rev-vdW-DF2 it had the lowest surface energy of 23 endings of 9 low-index faces that aren't polar, each in its smallest cell, at chemical potentials midway between those of the film's equilibria with its two neighbouring solids. In rev-vdW-DF2's tests of this slab with Cl, CO and an adatom, a finer k-mesh than the energies' moved an energy of adsorption by up to 0.01 eV (0.7%), a wider cell (where the site was the same) by 0.01 eV (0.6%), and more held layers by 0.04 eV (2.3%), where the percentages are of those energies' mean size.", "method": "Plane-wave PAW DFT. rev-vdW-DF2 made the structures and vibrations, from starts that learned potentials proposed, and r²SCAN+rVV10, optB88-vdW and RPBE are single points on those structures. optB88-vdW is close kin to rev-vdW-DF2, so their agreement shows little, and RPBE has no dispersion, so it binds large fragments too weakly. A star marks what is adsorbed. Each fragment is alone in its cell on a clean face, where a film that grows is crowded and rough. Energies are electronic, with no zero-point energy unless they say so. The slab is Al66Ta18, with its lowest 48 atoms held, in a cell of 1.40 nm² by 27.5 Å, with a dipole correction. Its k-mesh is 2×2 shifted for structures and 3×3 for energies, which are extrapolated from a Gaussian smearing of 0.2 eV. Each energy had a search for lower electronic states. rev-vdW-DF2's also tested for a magnet, and the other methods have spin only where it found one. Free molecules and solids were relaxed in rev-vdW-DF2 too, in cells and meshes of their own, and each method has one cutoff for them and the slab. Atoms count as bonded within 1.22 times the sum of their covalent radii plus 0.1 Å, and hollows of different stacking aren't told apart. Wavenumbers are with the slab held still, so by the reduced mass the stretch of a bond to one of its atoms is too low, by up to about half where that atom is much the lighter.", "search": "The learned potential PET-MAD relaxed 112 starts, which were made by docking it at random sites. It then tried 64 changes to the lowest. Another learned potential relaxed 144 more starts. DFT relaxed 5 of the proposed structures.", "known_errors": ["Against 9 binding energies of H, O and small molecules on Ru, Rh and Ir, derived from measurements, the mean absolute error was 0.33 eV (29% of the mean size) in rev-vdW-DF2, 0.49 (43%) in r²SCAN+rVV10, 0.33 (29%) in optB88-vdW and 0.29 (25%) in RPBE. In rev-vdW-DF2, all of them were too strong. RPBE's error is mostly that of NH₃ and two alkanes, which it binds too weakly or not at all. In rev-vdW-DF2, 7 differences between them of over 0.2 eV (0.61 on average) were 25% off, and 100% had the right sign. So rev-vdW-DF2 missed our pass mark (0.2 eV and 25%, with differences under 50% off and 85% right in sign). Trends between faces are barely tested. No measured case had a halogen, a precursor or a large ligand, or was on Mo or a compound.", "In all 26 whole reactions that were checked against tabulated enthalpies (of metal halides, carbonyls and RuO₄), all four methods put the way from the gaseous precursor to the film too far uphill, by a mean 1.6 to 1.9 eV a molecule (47% to 57% of the mean size). Their spread doesn't show this error, and how it's shared among the steps is unknown.", "A random 75 early fragments were searched again, about three times as hard and from another seed. In rev-vdW-DF2 that found a state over 0.1 eV lower (3% of a mean formation energy) in 6 of them, by at most 0.8 eV. The larger ones among them had had about 50 to 65 starts on PET-MAD, where later ones have 112."], "first_starts_that_became_something_else_on_PET-MAD": {"AlH(CH3)2* + Br*": 26, "AlH(CH3)Br* + CH3*": 7, "Al(CH3)2Br* + H*": 3, "Al(CH3)Br* + CH3* + H*": 3, "others": 1}, "formation_energy_eV": {"reaction": "Al(solid) + HBr(g) + 2 CH4(g) → AlH(CH3)2Br* + H2(g)", "rev-vdW-DF2": -1.38, "r²SCAN+rVV10": -1.36, "optB88-vdW": -1.72, "RPBE": -0.54, "range": "1.18 eV, 94% of their mean size (0.36 eV without RPBE)", "signs": "agree"}, "in_rev-vdW-DF2": {"bonded": "Br to 1 Al; H to 1 Al", "bonds_to_the_slab_Å": {"Br2–Al(s)": [2.6], "H11–Al(s)": [1.73]}, "own_bonds_Å": {"Al1–Br2": 2.47, "Al1–C3": 1.96, "Al1–C7": 1.96, "Al1–H11": 1.71}, "bader_charge_e": -0.87, "bader_charges_e": {"Al1": 2.25, "Br2": -0.82, "C3": -0.71, "C7": -0.71}, "work_function_eV": {"clean": 4.01, "with_it": 4.29}, "largest_move_of_a_slab_atom_Å": 0.13, "poses_and_their_eV_above_it_on_the_structures_mesh": [["Br to 1 Al; H to 1 Al", 0.0], ["Al to 2 Al and 1 Ta; Br to 1 Al; C to 1 Al; H to 1 Al and 1 Ta", 0.22], ["Al to 2 Al and 1 Ta; Br to 1 Al; C to 1 Al; H to 1 Al and 1 Ta", 0.27]], "structure_Å": "Al1 0.00 0.00 3.28; Br2 2.31 -0.68 2.70; C3 -0.65 -1.17 4.71; H4 -1.72 -0.99 4.91; H5 -0.10 -1.00 5.66; H6 -0.53 -2.23 4.45; C7 -0.04 1.96 3.27; H8 -1.08 2.34 3.20; H9 0.41 2.39 4.18; H10 0.52 2.36 2.41; H11 -0.73 -0.58 1.85; Al(s) 2.11 -0.49 0.12; Al(s) -0.64 -0.48 0.13"}, "run_times": ["a search for a fragment's poses with the learned potential PET-MAD (95 atoms): 519 s on 16 vCPUs (AMD EPYC).", "relaxations with a learned potential, and not DFT (95 atoms): 24 s on one shared H100.", "rev-vdW-DF2 relaxation of a slab, 6 runs (84 to 95 atoms): 35 to 925 s each on 16 vCPUs (AMD EPYC, Intel Xeon).", "rev-vdW-DF2 single point on a slab, with a search for lower electronic states, 3 runs (84 to 95 atoms): 17 to 241 s each on 16 vCPUs (AMD EPYC).", "r²SCAN+rVV10 single point on a slab, with a search for lower electronic states, 2 runs (84 to 95 atoms): 101 to 316 s each on 16 vCPUs (AMD EPYC, Intel Xeon).", "optB88-vdW single point on a slab, with a search for lower electronic states, 2 runs (84 to 95 atoms): 38 to 130 s each on 16 vCPUs (AMD EPYC, Intel Xeon).", "RPBE single point on a slab, with a search for lower electronic states, 2 runs (84 to 95 atoms): 43 to 169 s each on 16 vCPUs (AMD EPYC, Intel Xeon).", "rev-vdW-DF2 force constants of an adsorbate by finite differences in the DFT code, 2 runs (95 atoms): 852 to 923 s each on 16 vCPUs (Intel Xeon)."]}